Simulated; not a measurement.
{"formula": "TiFeAl2", "space_group": "F-43m", "property": "plasma frequency and Fermi velocity", "method": {"name": "r²SCAN", "program": "The DFT code and BoltzTraP2 26.3.1", "known_error": "In our tests on 28 metals, its plasma frequencies missed the measured ones by 13% in the median and were mostly too high, most of all in the magnets Fe and FeSn, at 1.7 and 2.6 times the measured."}, "notes": ["BoltzTraP2 interpolated the bands from 213 irreducible k-points. The sums over the Fermi surface are at 300 K, without spin–orbit coupling, averaged over magnetic domains. The plasma frequency is Drude's, unscreened. All electrons are taken to have one mean free path λ, which isn't calculated. Correlations that make electrons heavier are left out.", "These are the figures of the magnetic order that is given, and can change much with that order.", "The remaining notes are on the crystal's structure and ground state.", "r²SCAN puts the magnetic metals Cr, Fe and Co too low in energy beside many of their compounds, so one that has been made can seem unstable, most of all where that element is among its competing phases.", "r²SCAN can give a metal moments that are too large, or that the real one lacks, and can choose the wrong order."], "caution": "The crystal's structure or ground state is in some doubt; see the notes after the results.", "values": {"plasma_frequency_eV": 1.6, "rms_fermi_velocity_1e5_m_per_s": 2.98, "resistivity_times_mean_free_path_1e-16_ohm_m2": 58.1}, "structure": {"cell": {"a": 6.036}, "sites": [["Ti", "4a", 0, 0, 0], ["Fe", "4c", 0.25, 0.25, 0.25], ["Al", "4b", 0.5, 0.5, 0.5], ["Al", "4d", 0.75, 0.75, 0.75]], "relaxed_in": "r²SCAN", "starting_structure": "a calculated one from the Open Quantum Materials Database"}, "ground_state": {"method": "r²SCAN", "program": "dft", "energy_above_hull_meV_per_atom": 87, "magnetic_order": "antiferromagnetic"}, "notes_on_the_results": {"notes": ["On their own k-mesh, these sums have 0.15 states per eV and atom at the Fermi level.", "The remaining notes are on the crystal's structure and ground state.", "In its magnetic order, a distortion strains the crystal by up to 0.2%, which is averaged out in the structure that is given."]}, "run_times": {"this_property": ["r²SCAN single point with band energies, 3 runs (8 atoms, 2,048 k-points, spin-polarised): from 21 s (bands at 213 k-points) to 25 s (bands at 98 k-points) on 16 vCPUs (AMD EPYC), summing to 70 s.", "BoltzTraP2, band interpolation and Boltzmann transport, 2 runs (8 atoms, 8 bands): 4 s (98 irreducible k-points) and 5 s (213 irreducible k-points) on 4 vCPUs (AMD EPYC).", "Together these used 19 vCPU-minutes."]}}